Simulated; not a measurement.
{"formula": "NiAgAu", "space_group": "P4/nmm", "property": "relaxed structure and formation energy", "method": {"name": "r²SCAN", "program": "dft", "known_error": "On magnetic metals in our tests, it missed measured formation enthalpies by 0.08 eV per atom and volumes by 2% on average. Its competing phases and elements may have used any of our builds. Put on one zero, their energies agreed within 0.13 meV per atom in nine of ten, but about one magnetic run in fifty ended in another state."}, "notes": ["A learned potential took the relaxation's first steps, and DFT finished it. No distortion of lower symmetry was looked for, except any that an order of spins or orbitals brings, so the crystal may be unstable against one.", "The values with spin–orbit coupling rest on a further run, with no atom moved and the spins started along c. All the others leave it out.", "The hull is built from a list of measured and predicted phases of these elements, in the same method. Most of those were relaxed by a learned potential and then loosely by DFT, which in a few left the potential's cell as it was.", "In our tests the cohesive energies of 22 transition metals missed by 0.4 eV per atom on average, and a compound carries its elements' errors in proportion.", "The states at the Fermi level are averaged over about 0.1 eV.", "The formation energy is relative to ferromagnetic fcc Ni, fcc Ag and fcc Au.", "Our list of phases has no other structure of this formula, so none was compared.", "r²SCAN can give a metal moments that are too large, or that the real one lacks, and can choose the wrong order."], "caution": "Some of these results are doubtful; see the notes after them.", "values": {"formation_energy_eV_per_atom": 0.039, "energy_above_hull_meV_per_atom": 91, "cohesive_energy_eV_per_atom": 3.61, "band_gap_eV": 0.0, "states_at_fermi_level_per_eV_per_atom": 0.62, "unenhanced_sommerfeld_coefficient_mJ_per_K2_per_mol_of_atoms": 1.47, "density_g_per_cm3": 13.32, "volume_Å3_per_atom": 15.11, "magnetic_order": "ferromagnetic", "kind_of_order_is_decided_in_this_method": false, "net_moment_μB_per_formula_unit": 0.65, "formation_energy_with_spin_orbit_eV_per_atom": 0.032, "band_gap_with_spin_orbit_eV": 0.0, "states_at_fermi_level_with_spin_orbit_per_eV_per_atom": 0.59, "dimensions_of_bonding": 3, "is_polar": false, "nearest_neighbours_Å": {"Ni–Ni": 2.39, "Ni–Au": 2.66, "Ag–Ag": 2.88}, "neighbours": {"Ni": "8 Ni (4 at 2.39 and 4 at 2.88 Å) and 5 Au (4 at 2.66 and 1 at 2.96 Å)", "Ag": "8 Ag (4 at 2.88 and 4 at 2.90 Å) and 4 Au at 2.92 Å [cuboctahedron]", "Au": "5 Ni (4 at 2.66 and 1 at 2.96 Å), 4 Au at 2.88 Å and 4 Ag at 2.92 Å"}, "shortest_distances_of_other_pairs_Å": {"Ni–Ag": 3.81}, "lowest_mixture_of_other_formulas": [{"formula": "AgAu", "space_group": "P4/mmm", "share_of_atoms": 0.667, "formation_energy_eV_per_atom": -0.079, "structure_is_by_analogy": true}, {"formula": "Ni", "share_of_atoms": 0.333}], "energy_above_that_mixture_meV_per_atom": 91}, "structure": {"origin_choice": 2, "cell": {"a": 2.879, "c": 10.936}, "sites": [["Ni", "2c", 0.25, 0.25, 0.057], ["Ag", "2c", 0.25, 0.25, 0.4054], ["Au", "2c", 0.25, 0.25, 0.7862]], "relaxed_in": "r²SCAN", "before_relaxation": {"source": "a calculated one from the Alexandria database", "space_group": "P4/nmm", "origin_choice": 2, "cell": {"a": 2.987, "c": 10.56}, "sites": [["Ni", "2c", 0.25, 0.25, 0.0561], ["Ag", "2c", 0.25, 0.25, 0.4043], ["Au", "2c", 0.25, 0.25, 0.7878]]}}, "notes_on_the_results": {"notes": ["Another state ties with parallel spins, which are shown by convention.", "The magnetic order is undecided, since the lowest states are too close to rank with confidence."]}, "run_times": {"relaxation_and_ground_state": ["The learned potential PET-OMat, first guess at the structure, which DFT may not use (6 atoms): 11 s on 4 vCPUs (AMD EPYC).", "r²SCAN single point, 7 runs: from 7 s (6 atoms, 484 k-points, light settings) to 31 s (6 atoms, 1,152 k-points, spin-polarised) on 4 vCPUs (AMD EPYC), summing to 2.0 min.", "r²SCAN single point, 5 runs (spin-polarised): from 18 s (12 atoms, 576 k-points) to 34 s (24 atoms, 128 k-points, light settings) on 16 vCPUs (AMD EPYC), summing to 2.2 min.", "r²SCAN relaxation, 3 runs (6 atoms, spin-polarised): from 13 s (400 k-points, 7 steps) to 19 s (1,152 k-points, 5 steps) on 16 vCPUs (AMD EPYC), summing to 49 s.", "r²SCAN single point, 2 runs (spin-polarised, light settings): 61 s (6 atoms, 484 k-points) and 91 s (12 atoms, 242 k-points) on 4 vCPUs (AMD EPYC).", "r²SCAN single point (12 atoms, 256 k-points, spin-polarised, light settings): 28 s on 16 vCPUs (AMD EPYC).", "r²SCAN single point with band energies (6 atoms, 1,152 k-points, bands at 241 k-points, spin-polarised): 20 s on 16 vCPUs (AMD EPYC).", "r²SCAN single point with density of states (6 atoms, 200 k-points, 1,600-point k-mesh for the density of states, spin-polarised): 23 s on 4 vCPUs (AMD EPYC).", "r²SCAN+SOC single point with density of states (6 atoms, 200 k-points, 1,600-point k-mesh for the density of states): 19 s on 16 vCPUs (AMD EPYC).", "Together these used 86 vCPU-minutes."]}}